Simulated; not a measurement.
{"material": "amorphous Si₅₆Al₃₆Mg₈ oxide", "nominal_atomic_percent": {"Al": 13.14, "Mg": 2.92, "O": 63.5, "Si": 20.44}, "how_its_cells_were_made": "The learned potential PET-MAD-S 1.6 cooled 6 melts of about 101 atoms (starting temperature 3900 to 4300 K) at 87 to 95 K/ps, with its pressure corrected to DFT's, to 45% of their starting temperature, and then to 300 K in a few ps. VASP, in r²SCAN+rVV10 without spin, then relaxed each glass's atoms and volume at 0 K. Springs kept the hot anions from pairing. So fast a quench leaves more disorder than a real glass has, and the composition may really crystallise or unmix.", "cell": "Number 4 of 6. One cell's values scatter about the glass's.", "atoms_in_the_cell": {"Al": 14, "Mg": 3, "O": 66, "Si": 21}, "structure": {"method": "A learned potential's quench, last relaxed in r²SCAN+rVV10 by our DFT code.", "cubic_cell_side_angstrom": 11.348, "positions_angstrom": {"Al": [[4.31, 1.19, 9.09], [3.86, 10.51, 4.14], [5.85, 6.04, 1.67], [6.93, 7.5, 10.91], [0.24, 2.14, 11.22], [7.07, 2.37, 7.78], [9.93, 3.11, 8.52], [3.05, 6.69, 8.13], [4.17, 5.93, 3.96], [10.18, 5.85, 3.98], [9.47, 4.61, 6.18], [8.67, 8.27, 8.41], [7.79, 5.24, 8.96], [0.36, 6.94, 6.63]], "Mg": [[5.8, 4.13, 10.88], [6.41, 10.59, 8.71], [2.64, 10.21, 7.46]], "O": [[5.41, 2.6, 4.38], [8.52, 5.55, 4.86], [9.94, 6.93, 2.67], [1.46, 3.29, 6.59], [2.68, 4.13, 8.82], [3.7, 7.24, 4.96], [7.39, 2.72, 6.11], [6.34, 5.38, 6.17], [9.16, 8.03, 6.71], [7.77, 6.97, 9.22], [3.58, 4.46, 4.6], [2.99, 9.85, 5.54], [4.37, 2.67, 10.1], [4.32, 9.24, 3.06], [10.75, 5.79, 5.71], [10.2, 2.99, 10.42], [5.41, 10.98, 4.85], [7.98, 10.16, 5.28], [0.09, 1.47, 7.92], [8.5, 7.55, 0.39], [2.61, 0.68, 8.52], [1.61, 4.71, 1.93], [5.96, 5.99, 3.69], [8.55, 2.07, 8.56], [1.17, 7.92, 5.47], [2.52, 6.85, 9.71], [5.97, 6.05, 11.19], [7.3, 9.27, 7.64], [8.98, 4.7, 7.84], [3.4, 8.98, 10.93], [0.81, 8.7, 10.52], [10.21, 2.99, 6.34], [7.83, 5.58, 1.98], [2.6, 0.18, 3.48], [6.04, 7.86, 1.5], [9.77, 9.26, 9.32], [3.02, 8.26, 7.35], [6.11, 8.94, 10.19], [0.09, 7.71, 8.15], [8.52, 3.1, 1.2], [11.26, 2.64, 1.47], [7.49, 0.98, 4.02], [5.98, 4.06, 1.53], [0.4, 0.62, 10.37], [1.55, 2.66, 3.46], [3.18, 1.83, 5.34], [7.69, 3.48, 3.62], [6.9, 9.96, 2.9], [1.8, 2.73, 10.84], [9.95, 5.28, 0.52], [4.01, 5.94, 2.18], [0.7, 1.09, 5.33], [7.95, 4.34, 10.43], [1.73, 5.84, 7.23], [3.44, 4.74, 11.34], [4.68, 10.92, 9.73], [6.99, 7.76, 5.27], [10.82, 4.35, 3.44], [5.28, 10.32, 0.9], [0.83, 10.26, 8.4], [4.59, 3.47, 6.78], [6.4, 4.13, 8.44], [4.58, 5.96, 7.97], [0.02, 4.19, 8.53], [5.84, 1.15, 8.18], [2.08, 7.02, 0.84]], "Si": [[9.14, 6.47, 1.35], [0.98, 0.49, 8.91], [2.73, 5.59, 1.22], [4.82, 9.73, 10.83], [6.99, 6.18, 4.94], [0.27, 2.2, 6.43], [7.48, 3.94, 2.11], [5.37, 4.77, 7.31], [0.59, 3.59, 2.56], [7.87, 8.82, 6.14], [4.14, 3.11, 5.23], [1.42, 4.34, 7.82], [2.99, 3.57, 10.3], [6.89, 10.85, 4.26], [9.23, 3.92, 11.34], [1.99, 1.39, 4.31], [6.99, 2.39, 4.59], [2.19, 7.9, 10.84], [2.72, 8.24, 5.69], [11.33, 8.95, 9.14], [5.63, 9.29, 2.14]]}}, "density": {"method": "The volume that VASP's r²SCAN+rVV10 gave after the learned potential's quench.", "known_error": "It was 4% from the measured density (root mean square) in 45 oxide glasses and dense films.", "g_per_cm3": 2.38}, "thermal_conductivity": {"method": "Calculated by the harmonic theory of Allen and Feldman, in r²SCAN+rVV10 without spin, by our plane-wave PAW DFT code. That relaxed the cell's atoms again at its volume, to 0.003 eV/Å, and found its force constants by perturbation theory, at 500 eV and Γ. They were interpolated to 4×4×4 wavevectors, with the long-ranged forces of the Born charges. A mode's diffusivity sums its couplings to the others by the heat flux, and we gave that sum's delta function a Gaussian's standard deviation of 1.4 meV, which is four spacings of the lower half of the modes. The modes have Bose–Einstein statistics, and the structure is frozen at every temperature. Anharmonicity, the long free paths of sound waves, any electrons' heat and a film's interfaces are left out.", "known_error": "It usually reads low, and it failed its check on films. For about 55 bulk oxide glasses at room temperature, it gave a median 0.8 of the measured value, and 0.65 to 1.1 for eight in ten. About a quarter of those were measured as diffusivities, which we multiplied by our own heat capacities. For 19 oxide and nitride films the median was 0.8 too, but that range was 0.5 to 1.6, and it predicted the changes between one laboratory's films no better than assuming none. In–Zn and In–Ga–Zn oxides read 0.45 to 0.75, and no oxide of Hf or Zr could be checked. Other temperatures are nearly unchecked, and the cold values can be much lower still, as Si₃N₄'s was at 100 K.", "at_300_k_w_per_m_k": 0.94, "along_x_y_and_z_at_300_k_w_per_m_k": [0.842, 0.938, 1.04], "by_temperature_w_per_m_k": {"100 K": 0.443, "150 K": 0.634, "200 K": 0.77, "250 K": 0.868, "300 K": 0.94, "400 K": 1.04, "500 K": 1.1, "600 K": 1.13}}, "dielectric_response": {"method": "Perturbation theory in r²SCAN+rVV10 by our DFT code, on a shifted 2×2×2 mesh, with the ions' part from the harmonic modes at Γ. One soft mode can dominate that part in a cell.", "known_error": "These weren't themselves checked against measurements. In 356 oxide cells both constants were a median 2% above those of a method in VASP, whose static constant erred by about 25% against measured oxides. That one was 1.6 to 1.8 times too high for five of nine films with much La or Zr, and only 0.4 to 0.6 of the four highest measured constants, those of Nb₂O₅, SrTa₂O₆, LaLuO₃ and a bismuth borate.", "electronic_dielectric_constant": 2.27, "static_dielectric_constant": 5.31, "mean_born_charges_e": {"Al": 2.67, "Mg": 2.02, "O": -1.64, "Si": 3.08}}, "run_times": ["r²SCAN+rVV10 relaxation, perturbation theory with a field and Allen–Feldman sums in our DFT code (104 atoms): 368 s on 16 vCPUs (AMD EPYC)."]}